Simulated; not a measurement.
{"series": "O going under CoSi₂(111)", "what_changes": "the coverage", "about": "These values are gathered from the members' own records, and the series may have further members that aren't given here. A pair of members is compared in the methods that have both. The methods disagree on it if two put it in opposite orders, each by more than any stated margin, and it's otherwise too close to tell if one is within that margin. Signs are counted likewise. A percentage is null where the mean size is within the margin. Agreement between methods doesn't show that they're right.", "quantities": [{"quantity": "the shallow state's energy over that on the face, in eV", "methods_and_checks": ["Plane-wave PAW DFT in VASP 6.6.1, with its usual datasets at 450 eV. rev-vdW-DF2 made the structures, from the proposals of the learned potential PET-MAD. RPBE, BEEF-vdW and r²SCAN+rVV10 are single points on those, with all lengths scaled to each one's own lattice. The face is an ideal one, in a small cell with no other defect, and energies are electronic unless they say otherwise. The shallow zone is the first 2 to 3 Å under the face, and the deep one the next as many. The values are for one atom going under, while any others stay on the face. Our check against measurements, mostly quoted ones, had only lone atoms in pure metals, with no halogen and only two on a lattice site. It added the interstitials' zero-point energies. For the deepest H's energy against the enthalpy of solution in the bulk, in 14 cases (H), rev-vdW-DF2 was off by a mean 0.11 eV (24% of their mean size), and by 21% in the changes between them, which met our mark. The first figure is 42% in RPBE, 52% in BEEF-vdW and 23% in r²SCAN+rVV10. For the face's state against the deepest, beside the enthalpy of segregation, in 15 cases (C, S, Si and H), rev-vdW-DF2 was off by a mean 0.29 eV (23% of their mean size), and by 56% in the changes between them, which missed our mark. The first figure is 25% in RPBE, 25% in BEEF-vdW and 30% in r²SCAN+rVV10. Those on a lattice site were off by 0.70 eV (50%) and 0.75 eV (79%), against measurements that we had marked beforehand as weak. For the barriers against measured ones, most of which are of diffusion in the bulk and were set beside the inner hop's, in 15 cases (C, H, N and O), rev-vdW-DF2 was off by a mean 0.24 eV (18% of their mean size), and by 34% in the changes between them, which missed our mark. The first figure is 17% in RPBE, 19% in BEEF-vdW and 19% in r²SCAN+rVV10."], "members": [{"member": "2.0 on each nm²", "rev-vdW-DF2": 1.34, "RPBE": 1.56, "BEEF-vdW": 1.52, "r²SCAN+rVV10": 1.54}, {"member": "4.0 on each nm²", "note": "The deep state has a whole plane of the film shifted sideways by 0.4 Å, so its energy may depend on the slab's size. The top before the shallow state has a whole plane of the film shifted sideways by 0.3 Å, so its energy may depend on the slab's size.", "rev-vdW-DF2": 1.45, "RPBE": 1.59, "BEEF-vdW": 1.59, "r²SCAN+rVV10": 1.6}, {"member": "10.1 on each nm²", "note": "The layer has rebuilt the face, with one of the film's atoms 2.4 Å off its clean site. The film's sites are counted from that form, and other such forms may be lower. The state on the face isn't the lowest that was found. A structure with one of the film's atoms moved by over 1.5 Å lies 0.84 eV lower, in rev-vdW-DF2 on the structures' mesh, and such structures weren't sought for themselves. The shallow state isn't the lowest that was found. A structure with one of the film's atoms moved by over 1.5 Å lies 1.99 eV lower, in rev-vdW-DF2 on the structures' mesh, and such structures weren't sought for themselves. The deep state isn't the lowest that was found. A structure with one of the film's atoms moved by over 1.5 Å lies 0.89 eV lower, in rev-vdW-DF2 on the structures' mesh, and such structures weren't sought for themselves. The top before the deep state is mainly a motion of other atoms than the one that goes in, so its prefactors are rough.", "rev-vdW-DF2": 0.93, "RPBE": 1.1, "BEEF-vdW": 1.06, "r²SCAN+rVV10": 0.94}], "agreement": {"margin": 0.05, "all methods": {"on_each_member's_sign": {"agree": 3, "disagree": 0}, "on_each_pair's_order": {"agree": 2, "disagree": 0, "too_close_to_tell": 1}}, "RPBE against rev-vdW-DF2": {"on_each_member's_sign": {"agree": 3, "disagree": 0}, "on_each_pair's_order": {"agree": 2, "disagree": 0, "too_close_to_tell": 1}, "mean_difference": 0.177, "mean_absolute_difference_as_percent_of_the_mean_size": 14.2, "mean_absolute_difference_in_changes_between_members_as_percent_of_their_mean_size": 15.4}, "BEEF-vdW against rev-vdW-DF2": {"on_each_member's_sign": {"agree": 3, "disagree": 0}, "on_each_pair's_order": {"agree": 3, "disagree": 0}, "mean_difference": 0.15, "mean_absolute_difference_as_percent_of_the_mean_size": 12.1, "mean_absolute_difference_in_changes_between_members_as_percent_of_their_mean_size": 9.6}, "r²SCAN+rVV10 against rev-vdW-DF2": {"on_each_member's_sign": {"agree": 3, "disagree": 0}, "on_each_pair's_order": {"agree": 3, "disagree": 0}, "mean_difference": 0.12, "mean_absolute_difference_as_percent_of_the_mean_size": 9.7, "mean_absolute_difference_in_changes_between_members_as_percent_of_their_mean_size": 36.5}}}, {"quantity": "the deep state's energy over that on the face, in eV", "methods_and_checks": ["Plane-wave PAW DFT in VASP 6.6.1, with its usual datasets at 450 eV. rev-vdW-DF2 made the structures, from the proposals of the learned potential PET-MAD. RPBE, BEEF-vdW and r²SCAN+rVV10 are single points on those, with all lengths scaled to each one's own lattice. The face is an ideal one, in a small cell with no other defect, and energies are electronic unless they say otherwise. The shallow zone is the first 2 to 3 Å under the face, and the deep one the next as many. The values are for one atom going under, while any others stay on the face. Our check against measurements, mostly quoted ones, had only lone atoms in pure metals, with no halogen and only two on a lattice site. It added the interstitials' zero-point energies. For the deepest H's energy against the enthalpy of solution in the bulk, in 14 cases (H), rev-vdW-DF2 was off by a mean 0.11 eV (24% of their mean size), and by 21% in the changes between them, which met our mark. The first figure is 42% in RPBE, 52% in BEEF-vdW and 23% in r²SCAN+rVV10. For the face's state against the deepest, beside the enthalpy of segregation, in 15 cases (C, S, Si and H), rev-vdW-DF2 was off by a mean 0.29 eV (23% of their mean size), and by 56% in the changes between them, which missed our mark. The first figure is 25% in RPBE, 25% in BEEF-vdW and 30% in r²SCAN+rVV10. Those on a lattice site were off by 0.70 eV (50%) and 0.75 eV (79%), against measurements that we had marked beforehand as weak. For the barriers against measured ones, most of which are of diffusion in the bulk and were set beside the inner hop's, in 15 cases (C, H, N and O), rev-vdW-DF2 was off by a mean 0.24 eV (18% of their mean size), and by 34% in the changes between them, which missed our mark. The first figure is 17% in RPBE, 19% in BEEF-vdW and 19% in r²SCAN+rVV10."], "members": [{"member": "2.0 on each nm²", "rev-vdW-DF2": 1.2, "RPBE": 1.41, "BEEF-vdW": 1.36, "r²SCAN+rVV10": 1.36}, {"member": "4.0 on each nm²", "note": "The deep state has a whole plane of the film shifted sideways by 0.4 Å, so its energy may depend on the slab's size. The top before the shallow state has a whole plane of the film shifted sideways by 0.3 Å, so its energy may depend on the slab's size.", "rev-vdW-DF2": 1.4, "RPBE": 1.5, "BEEF-vdW": 1.51, "r²SCAN+rVV10": 1.56}, {"member": "10.1 on each nm²", "note": "The layer has rebuilt the face, with one of the film's atoms 2.4 Å off its clean site. The film's sites are counted from that form, and other such forms may be lower. The state on the face isn't the lowest that was found. A structure with one of the film's atoms moved by over 1.5 Å lies 0.84 eV lower, in rev-vdW-DF2 on the structures' mesh, and such structures weren't sought for themselves. The shallow state isn't the lowest that was found. A structure with one of the film's atoms moved by over 1.5 Å lies 1.99 eV lower, in rev-vdW-DF2 on the structures' mesh, and such structures weren't sought for themselves. The deep state isn't the lowest that was found. A structure with one of the film's atoms moved by over 1.5 Å lies 0.89 eV lower, in rev-vdW-DF2 on the structures' mesh, and such structures weren't sought for themselves. The top before the deep state is mainly a motion of other atoms than the one that goes in, so its prefactors are rough.", "rev-vdW-DF2": 1.36, "RPBE": 1.47, "BEEF-vdW": 1.49, "r²SCAN+rVV10": 1.51}], "agreement": {"margin": 0.05, "all methods": {"on_each_member's_sign": {"agree": 3, "disagree": 0}, "on_each_pair's_order": {"agree": 2, "disagree": 0, "too_close_to_tell": 1}}, "RPBE against rev-vdW-DF2": {"on_each_member's_sign": {"agree": 3, "disagree": 0}, "on_each_pair's_order": {"agree": 2, "disagree": 0, "too_close_to_tell": 1}, "mean_difference": 0.14, "mean_absolute_difference_as_percent_of_the_mean_size": 10.6, "mean_absolute_difference_in_changes_between_members_as_percent_of_their_mean_size": 55.0}, "BEEF-vdW against rev-vdW-DF2": {"on_each_member's_sign": {"agree": 3, "disagree": 0}, "on_each_pair's_order": {"agree": 2, "disagree": 0, "too_close_to_tell": 1}, "mean_difference": 0.133, "mean_absolute_difference_as_percent_of_the_mean_size": 10.1, "mean_absolute_difference_in_changes_between_members_as_percent_of_their_mean_size": 25.0}, "r²SCAN+rVV10 against rev-vdW-DF2": {"on_each_member's_sign": {"agree": 3, "disagree": 0}, "on_each_pair's_order": {"agree": 2, "disagree": 0, "too_close_to_tell": 1}, "mean_difference": 0.157, "mean_absolute_difference_as_percent_of_the_mean_size": 11.9, "mean_absolute_difference_in_changes_between_members_as_percent_of_their_mean_size": 5.0}}}, {"quantity": "the barrier from the face to the shallow state, in eV", "methods_and_checks": ["Plane-wave PAW DFT in VASP 6.6.1, with its usual datasets at 450 eV. rev-vdW-DF2 made the structures, from the proposals of the learned potential PET-MAD. RPBE, BEEF-vdW and r²SCAN+rVV10 are single points on those, with all lengths scaled to each one's own lattice. The face is an ideal one, in a small cell with no other defect, and energies are electronic unless they say otherwise. The shallow zone is the first 2 to 3 Å under the face, and the deep one the next as many. The values are for one atom going under, while any others stay on the face. Our check against measurements, mostly quoted ones, had only lone atoms in pure metals, with no halogen and only two on a lattice site. It added the interstitials' zero-point energies. For the deepest H's energy against the enthalpy of solution in the bulk, in 14 cases (H), rev-vdW-DF2 was off by a mean 0.11 eV (24% of their mean size), and by 21% in the changes between them, which met our mark. The first figure is 42% in RPBE, 52% in BEEF-vdW and 23% in r²SCAN+rVV10. For the face's state against the deepest, beside the enthalpy of segregation, in 15 cases (C, S, Si and H), rev-vdW-DF2 was off by a mean 0.29 eV (23% of their mean size), and by 56% in the changes between them, which missed our mark. The first figure is 25% in RPBE, 25% in BEEF-vdW and 30% in r²SCAN+rVV10. Those on a lattice site were off by 0.70 eV (50%) and 0.75 eV (79%), against measurements that we had marked beforehand as weak. For the barriers against measured ones, most of which are of diffusion in the bulk and were set beside the inner hop's, in 15 cases (C, H, N and O), rev-vdW-DF2 was off by a mean 0.24 eV (18% of their mean size), and by 34% in the changes between them, which missed our mark. The first figure is 17% in RPBE, 19% in BEEF-vdW and 19% in r²SCAN+rVV10."], "members": [{"member": "2.0 on each nm²", "rev-vdW-DF2": 1.96, "RPBE": 2.21, "BEEF-vdW": 2.13, "r²SCAN+rVV10": 2.21}, {"member": "4.0 on each nm²", "note": "The deep state has a whole plane of the film shifted sideways by 0.4 Å, so its energy may depend on the slab's size. The top before the shallow state has a whole plane of the film shifted sideways by 0.3 Å, so its energy may depend on the slab's size.", "rev-vdW-DF2": 1.97, "RPBE": 2.13, "BEEF-vdW": 2.08, "r²SCAN+rVV10": 2.17}], "agreement": {"margin": 0.05, "all methods": {"on_each_member's_sign": {"agree": 2, "disagree": 0}, "on_each_pair's_order": {"agree": 0, "disagree": 0, "too_close_to_tell": 1}}, "RPBE against rev-vdW-DF2": {"on_each_member's_sign": {"agree": 2, "disagree": 0}, "on_each_pair's_order": {"agree": 0, "disagree": 0, "too_close_to_tell": 1}, "mean_difference": 0.205, "mean_absolute_difference_as_percent_of_the_mean_size": 10.4, "mean_absolute_difference_in_changes_between_members_as_percent_of_their_mean_size": null}, "BEEF-vdW against rev-vdW-DF2": {"on_each_member's_sign": {"agree": 2, "disagree": 0}, "on_each_pair's_order": {"agree": 0, "disagree": 0, "too_close_to_tell": 1}, "mean_difference": 0.14, "mean_absolute_difference_as_percent_of_the_mean_size": 7.1, "mean_absolute_difference_in_changes_between_members_as_percent_of_their_mean_size": null}, "r²SCAN+rVV10 against rev-vdW-DF2": {"on_each_member's_sign": {"agree": 2, "disagree": 0}, "on_each_pair's_order": {"agree": 0, "disagree": 0, "too_close_to_tell": 1}, "mean_difference": 0.225, "mean_absolute_difference_as_percent_of_the_mean_size": 11.5, "mean_absolute_difference_in_changes_between_members_as_percent_of_their_mean_size": null}}}, {"quantity": "the barrier from the shallow state to the deep state, in eV", "methods_and_checks": ["Plane-wave PAW DFT in VASP 6.6.1, with its usual datasets at 450 eV. rev-vdW-DF2 made the structures, from the proposals of the learned potential PET-MAD. RPBE, BEEF-vdW and r²SCAN+rVV10 are single points on those, with all lengths scaled to each one's own lattice. The face is an ideal one, in a small cell with no other defect, and energies are electronic unless they say otherwise. The shallow zone is the first 2 to 3 Å under the face, and the deep one the next as many. The values are for one atom going under, while any others stay on the face. Our check against measurements, mostly quoted ones, had only lone atoms in pure metals, with no halogen and only two on a lattice site. It added the interstitials' zero-point energies. For the deepest H's energy against the enthalpy of solution in the bulk, in 14 cases (H), rev-vdW-DF2 was off by a mean 0.11 eV (24% of their mean size), and by 21% in the changes between them, which met our mark. The first figure is 42% in RPBE, 52% in BEEF-vdW and 23% in r²SCAN+rVV10. For the face's state against the deepest, beside the enthalpy of segregation, in 15 cases (C, S, Si and H), rev-vdW-DF2 was off by a mean 0.29 eV (23% of their mean size), and by 56% in the changes between them, which missed our mark. The first figure is 25% in RPBE, 25% in BEEF-vdW and 30% in r²SCAN+rVV10. Those on a lattice site were off by 0.70 eV (50%) and 0.75 eV (79%), against measurements that we had marked beforehand as weak. For the barriers against measured ones, most of which are of diffusion in the bulk and were set beside the inner hop's, in 15 cases (C, H, N and O), rev-vdW-DF2 was off by a mean 0.24 eV (18% of their mean size), and by 34% in the changes between them, which missed our mark. The first figure is 17% in RPBE, 19% in BEEF-vdW and 19% in r²SCAN+rVV10."], "members": [{"member": "2.0 on each nm²", "rev-vdW-DF2": 0.73, "RPBE": 0.75, "BEEF-vdW": 0.76, "r²SCAN+rVV10": 0.84}, {"member": "4.0 on each nm²", "note": "The deep state has a whole plane of the film shifted sideways by 0.4 Å, so its energy may depend on the slab's size. The top before the shallow state has a whole plane of the film shifted sideways by 0.3 Å, so its energy may depend on the slab's size.", "rev-vdW-DF2": 1.1, "RPBE": 1.12, "BEEF-vdW": 1.12, "r²SCAN+rVV10": 1.29}], "agreement": {"margin": 0.05, "all methods": {"on_each_member's_sign": {"agree": 2, "disagree": 0}, "on_each_pair's_order": {"agree": 1, "disagree": 0}}, "RPBE against rev-vdW-DF2": {"on_each_member's_sign": {"agree": 2, "disagree": 0}, "on_each_pair's_order": {"agree": 1, "disagree": 0}, "mean_difference": 0.02, "mean_absolute_difference_as_percent_of_the_mean_size": 2.2, "mean_absolute_difference_in_changes_between_members_as_percent_of_their_mean_size": 0.0}, "BEEF-vdW against rev-vdW-DF2": {"on_each_member's_sign": {"agree": 2, "disagree": 0}, "on_each_pair's_order": {"agree": 1, "disagree": 0}, "mean_difference": 0.025, "mean_absolute_difference_as_percent_of_the_mean_size": 2.7, "mean_absolute_difference_in_changes_between_members_as_percent_of_their_mean_size": 2.7}, "r²SCAN+rVV10 against rev-vdW-DF2": {"on_each_member's_sign": {"agree": 2, "disagree": 0}, "on_each_pair's_order": {"agree": 1, "disagree": 0}, "mean_difference": 0.15, "mean_absolute_difference_as_percent_of_the_mean_size": 16.4, "mean_absolute_difference_in_changes_between_members_as_percent_of_their_mean_size": 21.6}}}]}